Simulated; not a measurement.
{"formula": "SrSnO3", "space_group": "Imma", "property": "point defect", "of": {"defect": "interstitial Sr"}, "method": {"name": "r²SCAN supercell at one k-point, searched from several starting structures in PBEsol, corrected for its size, and set against HSE06's band edges", "program": "VASP 6.6.1, with our DFT code for the band edges and the permittivity, and pydefect 0.10.1 for the correction", "known_error": "This sort of defect wasn't checked systematically, but donors' levels deeper than 0.1 eV were 0.4 eV from measured ones on average, and anion vacancies' 0.6 eV; formation energies were 0.5 eV off for Schottky and Frenkel pairs, nearly all in halides, and a like calculation of neutral oxygen vacancies was 0.8 eV off."}, "notes": ["Charges from +2 to 0 were calculated, in a supercell of 60 atoms whose images lie 9.9 Å apart. There, at one mean-value k-point, away from Γ, VASP relaxed 14 defect structures with PBEsol, and then, with r²SCAN, the best at each charge that the defect held. A relaxation stops, often at its first step in the second functional, once it is predicted to gain under 4 meV more in the first or 8 meV in the second, and that gain is counted. One that runs out of steps may have up to 50 meV left. The size correction (after Kumagai and Oba) uses a static permittivity of 13 to 22 by axis.", "Only its likeliest places were calculated, so a lower one may have been missed. Only the nearest neighbours are listed, so longer bonds may be left out.", "The remaining notes are on the crystal's structure and ground state.", "The gap in r²SCAN is typically 20 to 30% too narrow, by our tests."], "caution": "Some of these results are doubtful; see the notes after them.", "values": {"stable_charges": null, "transition_levels": null, "formation_energy_with_fermi_level_at_valence_band_top_eV": null, "formation_energy_with_fermi_level_in_mid_gap_eV": null}, "structure": {"cell": {"a": 5.717, "b": 8.051, "c": 5.763}, "sites": [["Sr", "4e", 0, 0.25, 0.4927], ["Sn", "4a", 0, 0, 0], ["O", "4e", 0, 0.25, 0.9268], ["O", "8g", 0.25, 0.0402, 0.25]], "relaxed_in": "r²SCAN", "starting_structure": "a calculated one from the Materials Project"}, "ground_state": {"method": "r²SCAN", "program": "our DFT code", "energy_above_hull_meV_per_atom": 0, "magnetic_order": "none"}, "notes_on_the_results": {"notes": ["The band edges are HSE06's, by our DFT code, 3.5 eV apart. Aligned by the mean electrostatic potential, HSE06's valence-band top lies 0.81 eV below r²SCAN's, and its conduction-band bottom 0.08 eV above r²SCAN's, whose gap is 2.58 eV with the supercell's settings. These values leave out spin–orbit coupling, which hardly changes the ground state's gap. Unless it is said below, a deep level stays put while those edges move, so its depth changes by that edge's shift.", "The defect's levels aren't settled, since at a charge of +2 the whole cell rearranged. Started from the same rearrangement, the perfect supercell falls by 0.15 eV in PBEsol, so at the search's rough settings the crystal itself isn't stable.", "The study goes on without counting those runs of the defect, so none of the numbers below is settled. As the Fermi level rises through the gap, the defect's charge goes from +2 to +1, then 0. (+2/+1) is shallow: no deeper state of its electron was found, and a hydrogen-like model with a calculated band mass of 0.34 free-electron masses binds it by roughly 0.066 eV. (+1/0) is shallow: no deeper state of its electron was found, and a hydrogen-like model with a calculated band mass of 0.34 free-electron masses binds it by roughly 0.017 eV.", "At a charge of +2, it has 5 O at 2.32 to 2.58 Å and 1 Sr at 2.56 Å, and one Sr atom has moved 1.3 Å away from it.", "Formation energy, not settled: 4.27 eV with the Fermi level in mid-gap (0.80 eV at the valence-band top and 7.66 eV at the conduction-band bottom), under the conditions of growth that favour the defect most, with a chemical potential, counted from the element at 0 K, of −2.97 eV for Sr, in equilibrium with elemental Sn and solid Sr₃Sn₂O₇ from the Materials Project. Under the conditions that favour it least, it costs 2.72 eV more.", "At a charge of +2 at least one starting structure didn't settle, or rearranged the whole cell, and is left out. No run was made at a negative charge, since the search stops where PBEsol shows no level of the defect's own for more electrons, so such a state isn't ruled out.", "These further numbers aren't settled. Another state at a charge of +2 isn't counted, since the whole cell rearranged. If it is counted, then by r²SCAN's own states, at +2, the charge is +2 throughout the gap. A rearranged cell's energy may include the 0.15 eV that the perfect supercell gains too. The formation energy in mid-gap is then 3.96 eV, under the conditions of growth that favour the defect most.", "Another form of this crystal is 4 meV per atom lower, so this one may be unstable to a distortion that this supercell can't hold."]}, "run_times": {"this_property": ["Our DFT code, r²SCAN single point (10 atoms, 4×4×4 k-mesh): 7 s on 4 vCPUs (AMD EPYC).", "Our DFT code, HSE06 single point with band energies (10 atoms, 4×4×4 k-mesh, bands at 1 k-point): 32 s on 16 vCPUs (AMD EPYC).", "Our DFT code, r²SCAN single point with band energies (10 atoms, 5×5×5 k-mesh, bands at 4 k-points): 8 s on 4 vCPUs (AMD EPYC).", "Our DFT code, r²SCAN DFPT Γ-point phonons, permittivity and Born charges with their ground state (10 atoms, 5×5×5 k-mesh, further k-points of its own for the field's response): 25 s on 16 vCPUs (AMD EPYC).", "pydefect, finite-size charge corrections, 10 runs: 2 to 3 s each on 4 vCPUs (AMD EPYC), summing to 25 s.", "Its runs, timed or not, include those on the perfect crystal, and any on an element, but not those behind its hull of competing phases."]}}